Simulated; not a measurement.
{"formula": "TlMgCrF6", "space_group": "Ima2", "property": "magnetic ground state among collinear orders", "method": {"name": "r²SCAN+U (U = 1 eV on Cr)", "program": "dft", "known_error": "On oxides and halides with a U in our tests, it told rightly whether a magnet has a net moment or is an antiferromagnet in 158 of 184, missed measured ordered moments by 0.3 μB on average, and gave an order to 10 of 11 that really have none. Its competing phases and elements may have used any of our builds. Put on one zero, their energies agreed within 0.13 meV per atom in nine of ten, but about one magnetic run in fifty ended in another state."}, "notes": ["The moments are spins alone, and a site's is that within a sphere whose radius is about 0.4 of its atom's shortest bond.", "The values with spin–orbit coupling rest on a further run, with no atom moved and the spins started along c. All the others leave it out.", "In our tests on five chlorides and bromides, the gap in r²SCAN with a U was up to 1.5 eV too narrow. We have tested no fluoride, whose gap may be several eV too narrow."], "caution": "Some of these results are doubtful; see the notes after them.", "values": {"magnetic_order": "antiferromagnetic", "kind_of_order_is_decided_in_this_method": false, "net_moment_μB_per_formula_unit": 0.0, "site_moments_μB": {"Cr": [2.39, -2.39]}, "with_spin_orbit": {"sizes_of_spin_moments_μB": {"Cr": 2.39}}, "without_it_on_the_same_k_points": {"sizes_of_spin_moments_μB": {"Cr": 2.39}}, "list_of_orders_from_another_structure_or_filling": [{"order": "parallel spins", "energy_meV_per_magnetic_atom": 0}, {"order": "spins opposed in none of the Cr–Cr pairs at 3.62 Å, half at 6.27 Å and all at 7.17 Å", "energy_meV_per_magnetic_atom": 0.0}, {"order": "spins opposed in none of the Cr–Cr pairs at 3.62 Å, all at 6.27 Å and none at 7.17 Å", "energy_meV_per_magnetic_atom": 0.1}, {"order": "spins opposed in all of the Cr–Cr pairs at 3.62 Å, none at 6.27 Å and none at 7.17 Å", "energy_meV_per_magnetic_atom": 0.3}, {"order": "the ground state's order (spins opposed in all of the Cr–Cr pairs at 3.62 Å, all at 6.27 Å and none at 7.17 Å)", "energy_meV_per_magnetic_atom": 0.3}]}, "structure": {"cell": {"a": 7.252, "b": 10.238, "c": 7.271}, "sites": [["Tl", "4b", 0.25, 0.1605, 0], ["Mg", "4a", 0, 0, 0.4061], ["Cr", "4b", 0.25, 0.7498, 0.1515], ["F", "4b", 0.25, 0.0732, 0.3909], ["F", "4b", 0.25, 0.6865, 0.4015], ["F", "8c", 0.0592, 0.6305, 0.095], ["F", "8c", 0.0634, 0.6253, 0.7055]], "relaxed_in": "r²SCAN+U (U = 1 eV on Cr)", "starting_structure": "a calculated one from the Alexandria database"}, "ground_state": {"method": "r²SCAN+U", "program": "dft", "energy_above_hull_meV_per_atom": 0}, "notes_on_the_results": {"notes": ["By their coarse meshes of k-points, the list's energies can be several meV off.", "The runs in the list of orders had another structure, spin state or filling of the orbitals than the ground state, so their energies don't measure the coupling of its spins.", "The lowest orders that were compared lie within 1 meV per magnetic atom of each other, so in this method the crystal would order only below about 10 K, if at all, unless other pairs of spins couple more strongly.", "The crystal's relaxation began in space group Imma with 18 atoms in the primitive cell, and didn't keep that symmetry.", "The magnetic order is undecided, since the lowest states are too close to rank with confidence. One of them has a net moment of 3.0 μB per formula unit, and the values are for another. Spins are opposed in all of the Cr–Cr pairs at 3.64 Å. The spins form alternating (011) layers, 3.0 Å apart. The pairs that F bridges at over 140° are Cr–F–Cr at 3.64 Å (141°), all opposed.", "This is the lowest state found from ten collinear starts. The list's distances and energies, per Cr, are from rougher runs with fewer k-points, on the structure to which parallel spins first relaxed. With the two compared states relaxed and with the full k-points, this state lies 0.3 meV per Cr below parallel spins. The gap depends on the order: in r²SCAN+U and on the same k-points, another state, with a net moment of 3.0 μB per formula unit, has a gap that is 0.45 eV narrower. The list leaves out further states, from +0.3 up.", "Parallel spins gain 26 meV per Cr by a distortion that changes the crystal's symmetry, to which an opposed order led, and the comparison allows for that."]}}